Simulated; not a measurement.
{"formula": "RbLiHg2F8", "space_group": "P-1", "property": "electric field gradients and quadrupole couplings", "method": {"name": "r²SCAN", "program": "our DFT code", "known_error": "These runs use our DFT code's usual PAW data, as the ground state did."}, "notes": ["The gradients are for atoms at rest. Vzz is the tensor's principal value of largest size. A coupling is the size of eQVzz/h, for the isotope's tabulated quadrupole moment Q (Stone, IAEA, INDC(NDS)-0833, 2021). A site's number counts its element's sites in the structure's order.", "Spin–orbit coupling is left out, which can move the gradients at and beside Hg. In our tests it moved some heavy elements' by next to nothing, and Bi's in Bi₂Se₃ by over half.", "We haven't compared a gradient at Hg with measurement, so the known error doesn't cover it.", "The gradients are those of the magnetic state, whose order, uneven filling of the orbitals or slight distortion can give a site a gradient or an asymmetry that the structure's symmetry forbids. Where it makes a site's atoms differ, the largest is given. An NQR line leaves out the hyperfine field of that order, which would split it.", "The remaining notes are on the crystal's structure and ground state.", "r²SCAN can choose the wrong magnetic order, or give one to a crystal that really has none."], "caution": "Some of these results are doubtful; see the notes after them.", "values": {"sites": {"Rb": {"Vzz_1e21_V_per_m2": -7.99, "asymmetry": 0.21, "isotope": "87Rb", "quadrupole_coupling_size_MHz": 25.8, "highest_NQR_line_MHz": 13.0}, "Li": {"Vzz_1e21_V_per_m2": -0.153, "asymmetry": 0.84, "isotope": "7Li", "quadrupole_coupling_size_MHz": 0.148, "highest_NQR_line_MHz": 0.083}, "Hg": {"Vzz_1e21_V_per_m2": 16.2, "asymmetry": 0.17, "Vzz_axis": "at 86° to its shortest bond (to F)", "isotope": "201Hg", "quadrupole_coupling_size_MHz": 151, "highest_NQR_line_MHz": 76.0}, "F1": {"Vzz_1e21_V_per_m2": 16.6, "asymmetry": 0.32}, "F2": {"Vzz_1e21_V_per_m2": 18.4, "asymmetry": 0.21}, "F3": {"Vzz_1e21_V_per_m2": 19.2, "asymmetry": 0.14}, "F4": {"Vzz_1e21_V_per_m2": 19.0, "asymmetry": 0.05}}}, "structure": {"cell": {"a": 3.719, "b": 4.811, "c": 10.993, "alpha": 90.15, "beta": 86.01, "gamma": 95.83}, "sites": [["Rb", "1a", 0, 0, 0], ["Li", "1b", 0, 0, 0.5], ["Hg", "2i", 0.5103, 0.497, 0.2975], ["F", "2i", 0.0435, 0.2655, 0.3703], ["F", "2i", 0.0281, 0.2809, 0.7817], ["F", "2i", 0.5088, 0.7803, 0.437], ["F", "2i", 0.4942, 0.7421, 0.8569]], "relaxed_in": "r²SCAN", "starting_structure": "a calculated one from the Alexandria database"}, "ground_state": {"method": "r²SCAN", "program": "our DFT code", "energy_above_hull_meV_per_atom": 41, "magnetic_order": "antiferromagnetic"}, "repeats": [{"of": "a calculation of field gradients", "report": ["Electric field gradients at Hg, by VASP in r²SCAN, for the crystal at rest. Vzz is the tensor's principal value of largest size, in 10²¹ V/m², and η its asymmetry. C_Q is the size of eQVzz/h, for ²⁰¹Hg, which has spin 3/2 and Q = +387 mb. Every atom is held where it was in our DFT code's calculation of the field gradients.", "Hg: Vzz = +25.3 at 86° to its shortest bond (to F) and η = 0.15, so ²⁰¹Hg has C_Q = 237 MHz and its NQR line at 119 MHz.", "Vzz at other sites: Rb −8.29, Li −0.15 (with η = 0.90, so of unsure sign), F1 +17.1, F2 +18.9, F3 +19.7, F4 +19.5.", "Spin–orbit coupling is left out, which can move the gradients at and beside Hg.", "The number of sites follows from the structure, which the repeat holds, so it isn't checked.", "In our repeats of about 150 crystals, VASP's gradients of over 10²¹ V/m² at Os to Hg differed in size from those of our DFT code by a median 19%, and were the larger four times in five."]}], "notes_on_the_results": {"notes": ["Where the asymmetry is near 1, Vzz's sign and axis say little.", "The remaining notes are on the crystal's structure and ground state.", "The crystal's relaxation moved far from the starting structure.", "At its size, the gap in r²SCAN is typically 20 to 40% too narrow, by our tests, and can be under half the real one."]}, "run_times": {"this_property": ["Our DFT code, r²SCAN single point with electric field gradients (12 atoms, 210 k-points, spin-polarised): 2.1 min on 4 vCPUs (Intel Xeon)."]}}